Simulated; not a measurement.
{"formula": "Sr2LaGaO5", "space_group": "Fmmm", "property": "point defect", "of": {"defect": "Li on Sr's site", "site": ["Sr", "8g", 0.1734, 0, 0]}, "method": {"name": "DD-RSH-CAM supercell at one k-point, with the atoms held where r²SCAN left them after a search in PBEsol, and corrected for its size", "program": "VASP 6.6.1, with our DFT code for the band gap and the permittivities, and pydefect 0.10.1 for the correction", "known_error": "Four deep acceptors' levels were 0.4 to 1.2 eV deeper than measured."}, "notes": ["Charges from +1 to −1 were calculated, in a supercell of 72 atoms whose images lie 9.7 Å apart. There, at one mean-value k-point, away from Γ, VASP relaxed twelve defect structures with PBEsol, and then, with r²SCAN, the best at each charge that the defect held. A relaxation stops, often at its first step in the second functional, once it is predicted to gain under 4 meV more in the first or 8 meV in the second, and that gain is counted. One that runs out of steps may have up to 50 meV left. The size correction (after Kumagai and Oba) uses a static permittivity of 36 to 53 by axis. Of two sites it is on the one that is lowest at a charge of −1, by 0.25 eV in PBEsol. Its other charges were started only there, and on another site its levels may differ.", "This Li has no valence electron left to give once the defect's charge is −1, so at +1 the further holes are on the host's atoms. Only the nearest neighbours are listed, so longer bonds may be left out.", "The remaining notes are on the crystal's structure and ground state.", "The gap in r²SCAN is typically 20 to 30% too narrow, by our tests."], "caution": "Some of these results are doubtful; see the notes after them.", "structure": {"cell": {"a": 9.583, "b": 9.702, "c": 11.353}, "sites": [["Sr", "8f", 0.25, 0.25, 0.25], ["Sr", "8g", 0.1734, 0, 0], ["La", "8h", 0, 0.3208, 0], ["Ga", "8i", 0, 0, 0.2486], ["O", "8e", 0.25, 0.25, 0], ["O", "16m", 0, 0.1474, 0.1463], ["O", "16n", 0.1429, 0, 0.356]], "relaxed_in": "r²SCAN", "starting_structure": "a calculated one from the Materials Project"}, "values": {"host_band_gap_eV": 6.3, "stable_charges": [1, 0, -1], "transition_levels": [{"charges": "+1/0", "above_valence_band_eV": 1.57, "below_conduction_band_eV": 4.73}, {"charges": "0/-1", "above_valence_band_eV": 1.76, "below_conduction_band_eV": 4.54}]}, "ground_state": {"method": "r²SCAN", "program": "our DFT code", "energy_above_hull_meV_per_atom": 4, "magnetic_order": "none"}, "notes_on_the_results": {"notes": ["VASP then ran DD-RSH-CAM on three of the defect's structures and on the perfect cell, with the atoms held. Those are the states that were stable in r²SCAN or might become so, and the hybrid hasn't tested any other charge. The valence-band top is the perfect cell's highest level, moved by r²SCAN's step from its k-point to the true top, and the gap of 6.3 eV is DD-RSH-CAM's by our DFT code. DD-RSH-CAM's share of exact exchange falls from 100% at short range to 26% at long range, which is the inverse of the crystal's electronic permittivity, and is half way between at 0.3 Å.", "As the Fermi level rises through the gap, the defect's charge goes from +1 to 0, then −1. (+1/0) lies 1.57 eV above the valence-band top and 4.73 eV below the conduction-band bottom. (0/−1) lies 1.76 eV above the valence-band top and 4.54 eV below the conduction-band bottom.", "Counting from the valence-band top, the study from r²SCAN's energies, in HSE06's gap of 5.0 eV, has (+1/0) unsettled at 0.35 eV; (0/−1) at 0.87 eV. That puts (0/−1) 4.12 eV below HSE06's conduction-band bottom. That study's energy at a charge of 0 isn't plain r²SCAN's, whose self-interaction tends to spread a carrier. The trapped hole's energy is taken from its orbital, as calculated in the same structure without that carrier.", "At a charge of −1, it has 3 O at 2.00 Å, where Sr had 8 O at 2.40 to 2.75 Å (of which 5 O are now 2.84 to 3.57 Å away), and lies 0.7 Å off the site. At a charge of 0, with one unpaired electron and 88% of the atoms' spin on one O, it has 3 O at 1.96 to 2.00 Å, where Sr had 8 O at 2.40 to 2.75 Å (of which 5 O are now 2.90 to 3.58 Å away), and lies 0.7 Å off the site. At a charge of +1, it has 5 O at 1.95 to 2.86 Å, where Sr had 8 O at 2.40 to 2.75 Å (of which 3 O are now 3.06 to 3.73 Å away), and lies 0.6 Å off the site, and one O atom has moved 1.7 Å off its site, and two O have formed a bond of 1.51 Å.", "At a charge of +1, DD-RSH-CAM leaves a force of 1.6 eV/Å, net of any in the perfect cell, on an atom, so that state might gain up to some tenths of an eV by relaxing. With self-interaction taken out, the study in r²SCAN traps a hole 0.87 eV from the valence-band top, at a charge of 0. Methods can differ by half an eV or more on such a carrier, even on one structure.", "Much of the conduction-band bottom lies on La, whose 4f levels r²SCAN misplaces, so the defect's levels are less sure than usual.", "The charge 0 is stable by only 0.09 eV, which is within this method's error, so it may not be stable at all. In the study in r²SCAN, the last hole at a charge of +1 is bound hardly more deeply, if at all, than one that traps itself in the perfect crystal, which gains 0.60 eV with its self-interaction avoided. So it may belong or pass to the host, and that charge may not be stable. In our tests on nine oxides of Zn, Cd or main-group metals, DD-RSH-CAM's gap was always wider than the measured one, by 0.7 eV on average. So this gap may be too wide, and levels may lie nearer one edge or both than is given."]}, "run_times": {"this_property": ["Our DFT code, r²SCAN DFPT permittivity and Born charges with their ground state (18 atoms, 32 k-points, further k-points of its own for the field's response): 13 s on 16 vCPUs (AMD EPYC).", "Our DFT code, RPA@r²SCAN dielectric matrix at one q-point with its ground state (18 atoms, 4 k-points, 1,101 empty bands, 150 eV screening cutoff): 21 s on 16 vCPUs (AMD EPYC).", "Our DFT code, DD-RSH-CAM single point (18 atoms, 3×3×3 k-mesh): 86 s on 16 vCPUs (Intel Xeon).", "Our DFT code, DD-RSH-CAM's screened stand-in single point with band energies (18 atoms, 3×3×3 k-mesh, bands at 2 k-points): 41 s on 16 vCPUs (AMD EPYC).", "Our DFT code, r²SCAN single point (18 atoms, 32 k-points): 14 s on 4 vCPUs (Intel Xeon).", "Our DFT code, HSE06 single point with band energies (18 atoms, 3×3×3 k-mesh, bands at 2 k-points): 72 s on 16 vCPUs (Intel Xeon).", "Our DFT code, r²SCAN single point with band energies (18 atoms, 75 k-points, bands at 4 k-points): 26 s on 4 vCPUs (Intel Xeon).", "Our DFT code, r²SCAN DFPT Γ-point phonons, permittivity and Born charges with their ground state (18 atoms, 32 k-points, further k-points of its own for the field's response): 35 s on 16 vCPUs (AMD EPYC).", "pydefect, finite-size charge corrections, 28 runs: 2 to 3 s each on 4 vCPUs, summing to 69 s.", "Its runs, timed or not, include those on the perfect crystal, and the semilocal search for the defect's structures."]}}